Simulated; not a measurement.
{"formula": "KMnP", "space_group": "P4/nmm", "property": "dielectric response", "method": {"name": "r²SCAN finite displacements for the vibrations and the Born charges, by forces and Berry phases, and HSE06 perturbation theory for the electronic permittivity, at 0 K, in its magnetic order", "program": "dft", "known_error": "In our tests of this method on magnetic insulators in which HSE06 gave a value, most of them with a U, the electronic permittivity was typically 5% from the measured one (12 crystals, whose mean errors reached 10%), and the static one typically 7% (15, many measured at room temperature, whose mean errors reached 21%)."}, "notes": ["Perturbation theory here doesn't take r²SCAN with spin, so the electronic permittivity is HSE06's, on the same structure.", "The indices and the reflectance, at normal incidence, hold well below the gap and above the vibrations, and the polarisability is by Clausius and Mossotti's relation. A single permittivity is a mean over directions, and the single index and the reflectance follow from the mean electronic permittivity. The principal indices are listed lowest first, and the birefringence is their spread.", "Tensors have x along a and y in the plane of a and b, and a Born tensor is that of the atom at its site's listed position, with a row for each direction of the field.", "The listed frequencies are harmonic, at Γ and transverse, with each degenerate set given once. Stability away from Γ wasn't calculated.", "The remaining notes are on the crystal's structure and ground state.", "r²SCAN can choose the wrong magnetic order, or give one to a crystal that really has none."], "caution": "Some of these results are doubtful; see the notes after them.", "structure": {"origin_choice": 2, "cell": {"a": 4.215, "c": 7.688}, "sites": [["K", "2c", 0.25, 0.25, 0.3531], ["Mn", "2a", 0.75, 0.25, 0], ["P", "2c", 0.25, 0.25, 0.8256]], "relaxed_in": "r²SCAN", "starting_structure": "a measured one from the Crystallography Open Database"}, "values": {"static_permittivity": 9.61, "electronic_permittivity": 6.35, "ionic_permittivity": 3.27, "refractive_index": 2.52, "principal_refractive_indices": [2.227, 2.653, 2.653], "birefringence": 0.426, "reflectance_below_the_gap": 0.186, "electronic_polarisability_Å3_per_formula_unit": 10.4, "static_permittivity_tensor": [[10.6, 0, 0], [0, 10.6, 0], [0, 0, 7.72]], "electronic_permittivity_tensor": [[7.04, 0, 0], [0, 7.04, 0], [0, 0, 4.96]], "born_charges_e": [{"site": "K", "mean": 1.12, "tensor": [[1.02, 0, 0], [0, 1.02, 0], [0, 0, 1.3]]}, {"site": "Mn", "mean": 1.14, "tensor": [[1.6, 0, 0], [0, 1.6, 0], [0, 0, 0.2]]}, {"site": "P", "mean": -2.25, "tensor": [[-2.63, 0, 0], [0, -2.63, 0], [0, 0, -1.5]]}], "infrared_active_frequencies_cm-1": [125, 146, 269, 292], "permittivity_that_each_adds": [0.49, 0.79, 1.85, 0.13], "other_optical_frequencies_cm-1": [116, 143, 160, 167, 257, 265], "highest_polar_longitudinal_frequency_cm-1": 319}, "ground_state": {"method": "r²SCAN", "program": "dft", "energy_above_hull_meV_per_atom": 0, "magnetic_order": "antiferromagnetic"}, "notes_on_the_results": {"notes": ["Of the 3.27 that the ions add to the mean permittivity, 1.85 comes from the vibration at 269 cm⁻¹ (kinetic energy 70% P and 29% Mn), 0.79 from that at 146 cm⁻¹ (68% K, 17% Mn and 15% P) and 0.49 from that at 125 cm⁻¹ (67% K and 28% Mn). The polar vibrations' mean frequency, weighted by what each adds and taken over inverse squares, is 185 cm⁻¹.", "The lowest optical vibration's kinetic energy is 95% K, and the highest one's 60% P and 39% Mn.", "Where the gap without exact exchange is narrow or closed, as it is here, HSE06's electronic permittivity can be far off.", "Whether it has a gap depends on its magnetic state, since it is a metal in at least one other that was tried.", "The structure's symmetry forbids piezoelectricity.", "For comparison, the crystal was relaxed again and calculated wholly in PBEsol, with a U of 3.9 eV on Mn. Its volume there is 2.2% larger. Its gap on the k-mesh is then 1.49 eV. That gives a mean electronic permittivity of 6.96 and a static one of 11.1, with the lowest vibration at 113 cm⁻¹. That relaxation, and any run in PBEsol with phonons or Berry phases, count in this record's times, but not in its values.", "The remaining notes are on the crystal's structure and ground state.", "Without a U, the gap in r²SCAN of a compound with moments on an open d shell can be several times too narrow."]}, "run_times": {"this_property": ["r²SCAN finite-difference Γ-point phonons with their ground state (12 atoms, 98 k-points, spin-polarised): 60 s on 16 vCPUs (AMD EPYC).", "r²SCAN single point with Berry-phase polarisation (12 atoms, 243 k-points, spin-polarised): 16 s on 4 vCPUs (AMD EPYC).", "r²SCAN single point with Berry-phase polarisation, 8 runs (12 atoms, 243 k-points, spin-polarised): 16 to 43 s each on 16 vCPUs (AMD EPYC), summing to 3.2 min.", "HSE06 single point (12 atoms, 32 k-points, spin-polarised): 35 s on 16 vCPUs (AMD EPYC).", "HSE06 DFPT permittivity and Born charges with their ground state (12 atoms, 32 k-points, 400-point k-mesh for the field's response in a reduced basis, 784-point k-mesh for the sum of the electric susceptibility, 9-point k-mesh for the exact exchange in that response, spin-polarised): 38 min on 32 vCPUs (Intel Xeon).", "PBEsol+U single point, 2 runs (12 atoms, spin-polarised): 9 s (32 k-points) and 19 s (144 k-points) on 4 vCPUs (AMD EPYC).", "PBEsol+U relaxation (12 atoms, 32 k-points, spin-polarised, 6 steps): 11 s on 4 vCPUs (AMD EPYC).", "PBEsol+U single point with band energies (12 atoms, 144 k-points, bands at 42 k-points, spin-polarised): 12 s on 16 vCPUs (AMD EPYC).", "PBEsol+U single point with band energies (12 atoms, 144 k-points, bands at 3 k-points, spin-polarised): 18 s on 4 vCPUs (AMD EPYC).", "PBEsol+U DFPT Γ-point phonons, permittivity and Born charges with their ground state (12 atoms, 100 k-points, further k-points of its own for the field's response, spin-polarised): 65 s on 16 vCPUs (AMD EPYC).", "Together these used 22 vCPU-hours."]}}